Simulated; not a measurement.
{"formula": "Sc2ZrPd4Ge4", "space_group": "Immm", "property": "optical response and colour of a metal", "method": {"name": "r²SCAN", "program": "dft", "known_error": "In our tests on 21 metals, its reflectance near 633 nm missed the measured one by 4 percentage points in the median, but by 19 to 28 in copper, TiN and AuAl₂, and in an earlier test by 38 in VN."}, "notes": ["The spectrum is that of independent particles, without local fields or spin–orbit coupling. The free electrons' damping isn't calculated, but taken as 0.1 eV. The transitions between bands are smeared by 0.1 eV, and their lifetimes, which would smooth peaks and dips, are left out.", "A reflectance is a flat surface's at normal incidence, and the colour is that of its mirror reflection in daylight. They and ε are means over polarisations. The film is free-standing and has that mean ε, and the sunlight is AM1.5G. The sphere is far smaller than the wavelength, and a value for a range is a mean over photon energy.", "The lowest plasmon is taken as the first energy at which ε₁ rises through zero with an ε₂ under 2, or under 5 if that zero is sharp. The strongest peak of energy loss can lie far higher. Over 8 eV ε₁ often grazes zero, so the plasmon can be many eV wide, and another zero could have counted. Its energy hasn't been tested against measurement."], "structure": {"cell": {"a": 4.003, "b": 6.941, "c": 13.458}, "sites": [["Sc", "4i", 0, 0, 0.3766], ["Zr", "2b", 0, 0.5, 0.5], ["Pd", "8l", 0, 0.2032, 0.1753], ["Ge", "4g", 0, 0.3059, 0], ["Ge", "4j", 0.5, 0, 0.2169]], "relaxed_in": "r²SCAN", "starting_structure": "a calculated one from the Open Quantum Materials Database"}, "values": {"unscreened_plasma_energy_of_free_electrons_eV": 3.07, "least_unscreened_plasma_energy_over_polarisations_eV": 2.5, "polarisation_of_plasmon_and_onset": "along a", "lowest_plasmon_eV": 16.28, "interband_onset_eV": null, "reflectance_percent": {"450 nm": 48, "550 nm": 49, "633 nm": 50, "650 nm": 50}, "permittivity_at_633_nm": {"ε1": 4.2, "ε2": 18}, "interband_ε2": {"0.5 eV": 35, "0.75 eV": 24, "1 eV": 24, "1.25 eV": 30, "1.5 eV": 23, "2 eV": 18, "3 eV": 15, "5 eV": 7.9}, "colour_CIELAB": {"L*": 76, "a*": 0, "b*": 1, "C*": 1}, "sunlight_absorbed_by_an_opaque_piece_percent": 47, "daylight_through_a_10_nm_film_percent": 24, "width_of_hyperbolic_range_eV": 0.0, "absorption_of_a_small_sphere_in_water_um2_per_um3": {"400 to 700 nm": 14, "700 to 1350 nm": 4.9}, "mean_interband_ε2_from_800_to_2500_nm": 27}, "ground_state": {"method": "r²SCAN", "program": "dft", "energy_above_hull_meV_per_atom": 24, "magnetic_order": "none"}, "notes_on_the_results": {"notes": ["The free electrons' plasma energy is 3.07 eV (3.6 along a, 2.5 along b and 3.0 along c). The plasmon is given for light polarised along a, where the crystal conducts best. That polarisation's ε₁ first rises through zero at 0.82 eV, but with an ε₂ of 19 that is too damped to count as a plasmon. The lowest zero that is sharp, or has little loss, is the plasmon at 16.28 eV.", "Up to 8 eV, the mean ε₂ of the transitions between bands has a local peak of 31 at 1.2 eV. For light polarised along a, the ε₂ of the transitions between bands is already over 1 at 0.3 eV, the lowest energy that is looked at, so no onset is given. A clear window, in which it stays under 1 just above the plasmon, is looked for only where the plasmon lies under 5 eV.", "At 633 nm, depending on the polarisation, it reflects 49% along a, 49% along b and 51% along c, a contrast of 2 points.", "The absorption of a small sphere of it in water has no strong, clear peak between 0.5 and 5 eV, but rises to 62 μm² per μm³ by 5 eV. The sphere's plasmon needs ε₁ near −3.5 and a small ε₂.", "From 2.71 eV to 4.15 eV, ε₁ is negative for one polarisation and positive for another, and that is the widest of several such stretches. But to count as hyperbolic it has to be larger in size than ε₂ in both, and no such range is 0.05 eV wide. Within that stretch it comes nearest at 3.12 eV, where ε is −0.89 + 14i along a, −3.3 + 14i along b and 4.3 + 17i along c."]}, "run_times": {"this_property": ["r²SCAN single point with independent-particle optics (11 atoms, 432 k-points, 173 bands, k·p interpolation between the k-points): 3.2 min on 4 vCPUs (AMD EPYC)."]}}